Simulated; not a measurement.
{"formula": "V6Zn2C", "space_group": "P-62m", "property": "relaxed structure and formation energy", "method": {"name": "r²SCAN", "program": "dft", "known_error": "On alloys and other crystals with few anions or none in our tests, it missed measured formation enthalpies by 0.05 eV per atom and volumes by 1.5% on average. Its competing phases and elements may have used any of our builds. Put on one zero, their energies agreed within 0.13 meV per atom in nine of ten, but about one magnetic run in fifty ended in another state."}, "notes": ["A learned potential took the relaxation's first steps, and DFT finished it. No distortion of lower symmetry was looked for, except any that an order of spins or orbitals brings, so the crystal may be unstable against one.", "In our tests the cohesive energies of 22 transition metals missed by 0.4 eV per atom on average, and a compound carries its elements' errors in proportion.", "The states at the Fermi level are averaged over about 0.1 eV.", "A label such as V1 counts that element's sites, in the structure's order.", "The formation energy is relative to bcc V, hcp Zn and graphite.", "Our list of phases has no other structure of this formula, so none was compared."], "structure": {"cell": {"a": 6.576, "c": 2.994}, "sites": [["V", "3f", 0.2365, 0, 0], ["V", "3g", 0.6506, 0, 0.5], ["Zn", "2c", "1/3", "2/3", 0], ["C", "1b", 0, 0, 0.5]], "relaxed_in": "r²SCAN", "before_relaxation": {"source": "a calculated one from the Alexandria database", "space_group": "P-62m", "cell": {"a": 6.639, "c": 3.014}, "sites": [["V", "3f", 0.2358, 0, 0], ["V", "3g", 0.6526, 0, 0.5], ["Zn", "2c", "1/3", "2/3", 0], ["C", "1b", 0, 0, 0.5]]}}, "values": {"formation_energy_eV_per_atom": -0.169, "energy_above_hull_meV_per_atom": 71, "cohesive_energy_eV_per_atom": 4.46, "band_gap_eV": 0.0, "states_at_fermi_level_per_eV_per_atom": 0.81, "unenhanced_sommerfeld_coefficient_mJ_per_K2_per_mol_of_atoms": 1.92, "density_g_per_cm3": 6.64, "volume_Å3_per_atom": 12.46, "magnetic_order": "none", "dimensions_of_bonding": 3, "is_polar": false, "nearest_neighbours_Å": {"V–C": 2.16, "V–Zn": 2.57}, "neighbours": {"V1": "2 C at 2.16 Å (88° apart), 10 V at 2.52 to 3.11 Å and 2 Zn at 2.57 Å", "V2": "1 C at 2.30 Å, 8 V (4 at 2.52, 2 at 2.99 and 2 at 3.11 Å) and 4 Zn at 2.61 Å", "Zn": "9 V (3 at 2.57 and 6 at 2.61 Å) and 2 Zn at 2.99 Å", "C": "9 V (6 at 2.16 and 3 at 2.30 Å) [CV₉ tricapped trigonal prism]"}, "lowest_mixture_of_other_formulas": [{"formula": "V2Zn3", "space_group": "I4/mmm", "share_of_atoms": 0.37, "formation_energy_eV_per_atom": -0.134, "structure_is_from": "Alexandria"}, {"formula": "V2C", "space_group": "Pnma", "share_of_atoms": 0.333, "formation_energy_eV_per_atom": -0.572, "structure_is_by_analogy": true}, {"formula": "V", "share_of_atoms": 0.296}], "energy_above_that_mixture_meV_per_atom": 71}, "notes_on_the_results": {"notes": ["The hull is built from a list of measured and predicted phases of these elements, in the same method. Most of those were relaxed by a learned potential and then loosely by DFT, which in a few left the potential's cell as it was. Where a further search of such a phase's structure and magnetic order ended lower and lowers the hull, that result counts.", "The V₂C in the mixture lies 9 meV per atom below a measured form, which is in space group Pbcn (COD 1533881).", "No lower state came from starting with parallel or opposed spins."]}, "run_times": {"relaxation_and_ground_state": ["The learned potential PET-OMat, first guess at the structure, which DFT may not use (9 atoms): 11 s on 4 vCPUs (AMD EPYC).", "r²SCAN single point, 10 runs (9 atoms): from 10 s (432 k-points, light settings) to 38 s (324 k-points, spin-polarised, light settings) on 4 vCPUs (AMD EPYC), summing to 3.5 min.", "r²SCAN single point, 2 runs (18 atoms, spin-polarised, light settings): 11 s (162 k-points) and 26 s (216 k-points) on 16 vCPUs (AMD EPYC).", "r²SCAN relaxation (9 atoms, 468 k-points, 7 steps): 29 s on 4 vCPUs (AMD EPYC).", "r²SCAN single point with band energies (9 atoms, 468 k-points, bands at 176 k-points): 33 s on 4 vCPUs (AMD EPYC).", "Together these used 29 vCPU-minutes."]}}